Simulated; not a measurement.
{"formula": "CsNaCeCl6", "space_group": "P-31c", "property": "effective masses", "method": {"name": "r²SCAN+rVV10 without spin–orbit coupling or phonons, as the bare bands' conductivity masses, averaged over each edge's carriers at 300 K", "program": "The DFT code and BoltzTraP2 26.3.1", "known_error": "Our tests don't cover masses that fail their checks, or that are from a gap under 0.1 eV."}, "notes": ["Values are capped at 50 mₑ. A heavier mass is only rough, and the interpolation's noise can make it far too light.", "The remaining notes are on the crystal's structure and ground state.", "The gap of a halide in r²SCAN+rVV10 is typically 25 to 35% too narrow, by our tests."], "caution": "Some of these results are doubtful; see the notes after them.", "structure": {"cell": {"a": 7.056, "c": 14.892}, "sites": [["Cs", "2b", 0, 0, 0], ["Na", "2c", "1/3", "2/3", 0.25], ["Ce", "2d", "2/3", "1/3", 0.25], ["Cl", "12i", 0.0148, 0.3809, 0.6474]], "relaxed_in": "r²SCAN+rVV10", "starting_structure": "a calculated one from the Alexandria database"}, "values": {"electron_mass_mₑ": null, "hole_mass_mₑ": null}, "ground_state": {"method": "r²SCAN+rVV10", "program": "dft", "energy_above_hull_meV_per_atom": 44, "magnetic_order": "none"}, "notes_on_the_results": {"notes": ["Carrier masses, by BoltzTraP2 on the DFT code's bands in r²SCAN+rVV10 without spin–orbit coupling, whose gap is 1.98 eV. They are averaged over the carriers in all of a band edge's valleys at 300 K, with one relaxation time. Below, k is in the reciprocal axes of the conventional cell. The figures in these notes are only a guide, and aren't given as values.", "Electrons, whose edge lies at Γ: over 53000 mₑ in the ab plane and 35000 along c, with a harmonic mean of 45000. Their band comes within 0.02 eV of that edge at a point near k = (0.18, 0.18, 0.44), where the gap counts as direct. Their density-of-states mass, with all bands and valleys, is 38.3 mₑ. Two bands meet at the edge, to within 5 meV.", "Holes, whose edge lies at a point near k = (0.18, 0.18, 0.44): 20.5 mₑ in the ab plane and 17.0 along c, with a harmonic mean of 19.2. Their density-of-states mass, with all bands and valleys, is 21.8 mₑ. At the edge's own wavevector, the next band lies 0.05 eV lower. Among the states within 0.1 eV of the edge, that vertical distance falls to zero.", "The interpolation failed our checks on a uniform k-mesh of 108 points, so these masses are from one of 726, with any finer points near the band edges.", "These masses aren't settled, since they fail our usual checks: the electrons' interpolated slopes are too far from the calculated ones."]}, "run_times": {"this_property": ["r²SCAN+rVV10 single point with band energies, 29 runs (18 atoms, 32 k-points): from 6 s (bands at 12 k-points) to 2.0 min (bands at 761 k-points) on 16 vCPUs, summing to 30 min.", "BoltzTraP2, band interpolation and Boltzmann transport, 2 runs (18 atoms, 30 bands): 7 s (68 irreducible k-points) and 10 s (438 irreducible k-points) on 4 vCPUs (AMD EPYC).", "BoltzTraP2, band interpolation and Boltzmann transport (18 atoms, 30 bands, 2,803 irreducible k-points): 3.0 min on 32 vCPUs (AMD EPYC).", "Together these used 9.6 vCPU-hours."]}}